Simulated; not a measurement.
{"formula": "Nd2CdGe2", "space_group": "P4/mbm", "property": "optical response and colour of a metal", "method": {"name": "r²SCAN", "program": "our DFT code", "known_error": "In our tests on 21 metals, its reflectance near 633 nm missed the measured one by 4 percentage points in the median, but by 19 to 28 in copper, TiN and AuAl₂, and in an earlier test by 38 in VN."}, "notes": ["The spectrum is that of independent particles, without local fields or spin–orbit coupling. The free electrons' damping isn't calculated, but taken as 0.1 eV. The transitions between bands are smeared by 0.1 eV, and their lifetimes, which would smooth peaks and dips, are left out.", "A reflectance is a flat surface's at normal incidence, and the colour is that of its mirror reflection in daylight. They and ε are means over polarisations. The film is free-standing and has that mean ε, and the sunlight is AM1.5G. The sphere is far smaller than the wavelength, and a value for a range is a mean over photon energy.", "The 4f electrons of Nd are held in the core, so every transition from or to them is missing.", "The lowest plasmon is taken as the first energy at which ε₁ rises through zero with an ε₂ under 2, or under 5 if that zero is sharp. The strongest peak of energy loss can lie far higher. Over 8 eV ε₁ often grazes zero, so the plasmon can be many eV wide, and another zero could have counted. Its energy hasn't been tested against measurement.", "The remaining notes are on the crystal's structure and ground state.", "Nd is calculated as trivalent, with its 4f electrons held in the core, so their moment and levels are left out. Its PAW file is pslibrary's, regenerated with an added f projector that was set by agreement with VASP."], "structure": {"cell": {"a": 7.492, "c": 4.344}, "sites": [["Nd", "4g", 0.1799, 0.6799, 0], ["Cd", "2b", 0, 0, 0.5], ["Ge", "4h", 0.3815, 0.8815, 0.5]], "relaxed_in": "r²SCAN", "starting_structure": "a calculated one from the Materials Project"}, "values": {"unscreened_plasma_energy_of_free_electrons_eV": 2.7, "least_unscreened_plasma_energy_over_polarisations_eV": 2.48, "polarisation_of_plasmon_and_onset": "along c", "lowest_plasmon_eV": 14.03, "interband_onset_eV": null, "reflectance_percent": {"450 nm": 54, "550 nm": 51, "633 nm": 50, "650 nm": 50}, "permittivity_at_633_nm": {"ε1": 13, "ε2": 22}, "interband_ε2": {"0.5 eV": 20, "0.75 eV": 19, "1 eV": 18, "1.25 eV": 19, "1.5 eV": 18, "2 eV": 23, "3 eV": 18, "5 eV": 7.7}, "colour_CIELAB": {"L*": 76, "a*": 2, "b*": -2, "C*": 3}, "sunlight_absorbed_by_an_opaque_piece_percent": 51, "daylight_through_a_10_nm_film_percent": 21, "width_of_hyperbolic_range_eV": 0.0, "absorption_of_a_small_sphere_in_water_um2_per_um3": {"400 to 700 nm": 11, "700 to 1350 nm": 4.3}, "mean_interband_ε2_from_800_to_2500_nm": 18}, "ground_state": {"method": "r²SCAN", "program": "our DFT code", "energy_above_hull_meV_per_atom": 0, "magnetic_order_without_4f_moments": "none"}, "notes_on_the_results": {"notes": ["The free electrons' plasma energy is 2.70 eV (2.5 across c and 3.1 along c). The plasmon is given for light polarised along c, where the crystal conducts best. That polarisation's ε₁ first rises through zero at 0.77 eV, but with an ε₂ of 13 that is too damped to count as a plasmon. The lowest zero that is sharp, or has little loss, is the plasmon at 14.03 eV.", "Up to 8 eV, the mean ε₂ of the transitions between bands has local peaks of 24 at 2.1 eV and 23 at 2.8 eV. For light polarised along c, the ε₂ of the transitions between bands is already over 1 at 0.3 eV, the lowest energy that is looked at, so no onset is given. A clear window, in which it stays under 1 just above the plasmon, is looked for only where the plasmon lies under 5 eV.", "At 633 nm, depending on the polarisation, it reflects 49% across c and 53% along c, a contrast of 4 points.", "The absorption of a small sphere of it in water has no strong, clear peak between 0.5 and 5 eV, but rises to 69 μm² per μm³ by 5 eV. The sphere's plasmon needs ε₁ near −3.5 and a small ε₂.", "From 3.14 eV to 4.27 eV, ε₁ is negative for one polarisation and positive for another, and that is the widest of several such stretches. But to count as hyperbolic it has to be larger in size than ε₂ in both, and no such range is 0.05 eV wide. Within that stretch it comes nearest at 3.80 eV, where ε is −5.8 + 15i across c and 2.9 + 11i along c."]}, "run_times": {"this_property": ["Our DFT code, r²SCAN single point with independent-particle optics (10 atoms, 224 k-points, 88 empty bands): 27 min on 4 vCPUs (AMD EPYC)."]}}